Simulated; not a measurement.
{"formula": "Cu2HgIn2S5", "space_group": "Cm", "property": "point defect", "of": {"defect": "F on S's site", "site": ["S", "2a", 0.2857, 0, 0.526]}, "method": {"name": "HSE06 supercell at one k-point, with the atoms held where r²SCAN left them after a search in PBEsol, and corrected for its size", "program": "VASP 6.6.1, with our DFT code for the band gap and the permittivities, and pydefect 0.10.1 for the correction", "known_error": "Twenty donors' levels were 0.13 eV from measured ones on average, but the eight deeper than 0.1 eV were 0.3 off and the worst 1.2; those tests had no host whose gap r²SCAN closes."}, "notes": ["A shallow level's depth isn't the hybrid's own, since the model takes its mass and permittivity from the study in r²SCAN.", "The remaining notes are on the crystal's structure and ground state.", "r²SCAN puts Cu's and Ag's filled d levels too high, so such a compound's gap is typically 0.6 to 1.1 eV too narrow, and can close."], "caution": "Some of these results are doubtful; see the notes after them.", "structure": {"cell": {"a": 20.693, "b": 3.966, "c": 5.594, "beta": 105.4}, "sites": [["Cu", "2a", 0, 0, 0], ["Cu", "2a", 0.1904, 0, 0.1943], ["Hg", "2a", 0.4031, 0, 0.4162], ["In", "2a", 0.5949, 0, 0.6054], ["In", "2a", 0.7924, 0, 0.8068], ["S", "2a", 0.0946, 0, 0.3321], ["S", "2a", 0.2857, 0, 0.526], ["S", "2a", 0.4997, 0, 0.7936], ["S", "2a", 0.6939, 0, 0.9818], ["S", "2a", 0.9012, 0, 0.1216]], "relaxed_in": "r²SCAN", "starting_structure": "a calculated one, made by putting other elements into a structure from the Materials Project or the Crystallography Open Database and relaxing it with the learned potential PET-OMat"}, "values": {"host_band_gap_eV": 0.74, "stable_charges": [1, 0], "transition_levels": [{"charges": "+1/0", "above_valence_band_eV": 0.74, "below_conduction_band_eV": 0.0, "kind": "shallow donor"}]}, "ground_state": {"method": "r²SCAN", "program": "our DFT code", "energy_above_hull_meV_per_atom": 13, "magnetic_order": "none"}, "notes_on_the_results": {"notes": ["Charges from +1 to −1 were calculated, in a supercell of 50 atoms whose images lie 9.7 Å apart. There, at one mean-value k-point, away from Γ, VASP relaxed 13 defect structures with PBEsol, and then, with r²SCAN, the best at each charge that the defect held. A relaxation stops, often at its first step in the second functional, once it is predicted to gain under 4 meV more in the first or 8 meV in the second, and that gain is counted. One that runs out of steps may have up to 50 meV left. The size correction (after Kumagai and Oba) uses a static permittivity of 13.9 to 15.8 by axis, from our DFT code's perturbation theory with r²SCAN. That functional gives this crystal next to no gap, so the permittivity is a rough one, from a coarse k-mesh that avoids the points of high symmetry. Of three sites it is on the one that is lowest at a charge of +1, by 0.00 and 0.07 eV in PBEsol. Its other charges were started only there, and on another site its levels may differ. Of the five sites that S has, only three were calculated.", "VASP then ran HSE06 on three of the defect's structures and on the perfect cell, with the atoms held. Those are the states that were stable in r²SCAN or might become so, and the hybrid hasn't tested any other charge. The valence-band top is the perfect cell's highest level, moved by r²SCAN's step from its k-point to the true top, and the gap of 0.7 eV is HSE06's by our DFT code. Spin–orbit coupling is left out, and may narrow that gap by up to a few tenths of an eV.", "As the Fermi level rises through the gap, the defect's charge goes from +1 to 0. (+1/0) is shallow: no deeper state of its electron was found, and a hydrogen-like model with a calculated band mass of 0.094 free-electron masses binds it by under 0.01 eV. No negative state was found to be stable in the gap (though the crossing (+1/−1) lies only 0.26 eV inside the conduction band).", "Counting from the valence-band top, the study from r²SCAN's energies, in the same gap, has (+1/0) shallow, under 0.01 eV from the conduction-band bottom by a hydrogen-like model.", "At a charge of +1, it has 2 In at 2.17 Å, where S had 1 Cu at 2.32 Å, 2 In at 2.51 Å and 1 Hg at 2.66 Å (of which 1 Cu is now 3.43 Å away and 1 Hg is now 3.47 Å away), and lies 0.8 Å off the site.", "With so narrow a gap in r²SCAN the bands are far from parabolic, so the band mass is rough, and so is a shallow level's depth. Only the nearest neighbours are listed, so longer bonds may be left out.", "In r²SCAN the crystal's bands meet or nearly do, so its step to the valence-band top is rough."]}, "run_times": {"this_property": ["Our DFT code, r²SCAN single point (10 atoms, 40 k-points): 10 s on 4 vCPUs (AMD EPYC).", "Our DFT code, HSE06 single point with band energies, 2 runs (10 atoms, 100 k-points): 4.4 min (bands at 1 k-point) and 7.2 min (bands at 5 k-points) on 16 vCPUs (AMD EPYC).", "Our DFT code, HSE06 single point (10 atoms, 100 k-points): 3.1 min on 16 vCPUs (AMD EPYC).", "Our DFT code, r²SCAN single point with band energies (10 atoms, 100 k-points, bands at 4 k-points): 22 s on 4 vCPUs (AMD EPYC).", "Our DFT code, r²SCAN DFPT permittivity and Born charges with their ground state (10 atoms, 48 k-points): 2.5 min on 16 vCPUs (AMD EPYC).", "Our DFT code, r²SCAN DFPT Γ-point phonons with their ground state (10 atoms, 48 k-points): 17 min on 16 vCPUs (AMD EPYC).", "pydefect, finite-size charge corrections, 15 runs: 2 to 3 s each on 4 vCPUs (AMD EPYC), summing to 32 s.", "Its runs, timed or not, include those on the perfect crystal, and the semilocal search for the defect's structures."]}}